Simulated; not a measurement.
{"formula": "Li2Pd2Cd2InSn", "space_group": "P-4m2", "property": "electric field gradients and quadrupole couplings", "method": {"name": "r²SCAN", "program": "dft", "known_error": "In our tests on 74 crystals, 83 quadrupole couplings of various elements lay typically 10% from the measured ones, and within 25% four times in five, though small ones can be far off."}, "notes": ["The gradients are for atoms at rest. Vzz is the tensor's principal value of largest size. A coupling is the size of eQVzz/h, for the isotope's tabulated quadrupole moment Q (Stone, IAEA, INDC(NDS)-0833, 2021). A site's number counts its element's sites in the structure's order.", "Spin–orbit coupling is left out, which can move the gradients at and beside In and Sn. In our tests it moved some heavy elements' by next to nothing, and Bi's in Bi₂Se₃ by over half."], "caution": "Some of these results are doubtful; see the notes after them.", "values": {"sites": {"Li": {"Vzz_1e21_V_per_m2": -0.01}, "Pd": {"Vzz_1e21_V_per_m2": null}, "Cd1": {"Vzz_1e21_V_per_m2": 1.41, "asymmetry": 0.0}, "Cd2": {"Vzz_1e21_V_per_m2": -1.79, "asymmetry": 0.0}, "In": {"Vzz_1e21_V_per_m2": -1.09, "asymmetry": 0.0, "Vzz_axis": "along c", "isotope": "115In", "quadrupole_coupling_size_MHz": 20.4, "highest_NQR_line_MHz": 3.4}, "Sn": {"Vzz_1e21_V_per_m2": null}}}, "structure": {"cell": {"a": 4.623, "c": 6.482}, "sites": [["Li", "2g", 0, 0.5, 0.2494], ["Pd", "2g", 0, 0.5, 0.7463], ["Cd", "1a", 0, 0, 0], ["Cd", "1c", 0.5, 0.5, 0.5], ["In", "1b", 0.5, 0.5, 0], ["Sn", "1d", 0, 0, 0.5]], "relaxed_in": "r²SCAN", "starting_structure": "a calculated one from the Open Quantum Materials Database"}, "ground_state": {"method": "r²SCAN", "program": "dft", "energy_above_hull_meV_per_atom": 0, "magnetic_order": "none"}, "notes_on_the_results": {"notes": ["In 10²¹ V/m², Vzz comes out as +0.31 (asymmetry 0.15) at Pd and +1.31 (asymmetry 0.00) at Sn. That isn't given as a value, since it changes much with the k-points.", "By Löwdin's projections, In's p orbital along the axis of Vzz holds 1.00 electrons, and the two across it 0.98 each on average. These counts move charge from anions to cations, so they compare only between sites with like neighbours, and to about 0.03 electron. In our tests an imbalance of under 0.2 electron followed the gradient poorly.", "At Li, Cd1 and Cd2, a coarser mesh of k-points may change the gradient by up to a quarter, or by 0.04 × 10²¹ V/m² where it is small.", "At Li the asymmetry comes out as 0.34, and 7Li's coupling and highest NQR line as 0.0057 and 0.0029 MHz. Only Vzz is given as a value, and it shows only that the gradient is near zero, since in a metal so small a one may be mostly the k-mesh's noise."]}, "run_times": {"this_property": ["r²SCAN single point with electric field gradients (8 atoms, 2,916 k-points): 33 s on 16 vCPUs (Intel Xeon).", "r²SCAN single point with electric field gradients (8 atoms, 1,372 k-points): 38 s on 4 vCPUs (Intel Xeon).", "r²SCAN single point (8 atoms, 640 k-points): 40 s on 4 vCPUs (Intel Xeon).", "Together these used 14 vCPU-minutes."]}}